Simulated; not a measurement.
{"formula": "MgAuGa", "space_group": "Pnma", "property": "plasma frequency and Fermi velocity", "method": {"name": "r²SCAN", "program": "The DFT code and BoltzTraP2 26.3.1", "known_error": "In our tests on 28 metals, its plasma frequencies missed the measured ones by 13% in the median and were mostly too high, most of all in the magnets Fe and FeSn, at 1.7 and 2.6 times the measured."}, "notes": ["BoltzTraP2 interpolated the bands from 2864 irreducible k-points. The sums over the Fermi surface are at 300 K, without spin–orbit coupling. The plasma frequency is Drude's, unscreened. All electrons are taken to have one mean free path λ, which isn't calculated. Correlations that make electrons heavier are left out."], "values": {"plasma_frequency_eV": 5.79, "rms_fermi_velocity_1e5_m_per_s": 8.87, "resistivity_times_mean_free_path_1e-16_ohm_m2": 13.9, "lowest_plasma_frequency_eV": 5.53, "highest_plasma_frequency_eV": 6.05, "resistivity_times_mean_free_path_along_best_axis_1e-16_ohm_m2": 12.1, "resistivity_times_mean_free_path_along_worst_axis_1e-16_ohm_m2": 16.1}, "structure": {"cell": {"a": 6.514, "b": 4.099, "c": 8.102}, "sites": [["Mg", "4c", 0.0388, 0.25, 0.1669], ["Au", "4c", 0.2662, 0.25, 0.854], ["Ga", "4c", 0.158, 0.25, 0.5475]], "relaxed_in": "r²SCAN", "starting_structure": "a calculated one from the Open Quantum Materials Database"}, "ground_state": {"method": "r²SCAN", "program": "dft", "energy_above_hull_meV_per_atom": 0, "magnetic_order": "none"}, "notes_on_the_results": {"notes": ["The plasma frequency is 6.05 eV along b, 5.79 along c and 5.53 along a, with a root mean square of 5.79. On their own k-mesh, these sums have 0.29 states per eV and atom at the Fermi level.", "The resistivity times λ is 12.1 × 10⁻¹⁶ Ω m² along b, 14.2 along c and 16.1 along a, with a harmonic mean of 13.9."]}, "run_times": {"this_property": ["r²SCAN single point with band energies, 11 runs (12 atoms, 200 k-points): from 8 s (bands at 168 k-points) to 34 s (bands at 320 k-points) on 16 vCPUs, summing to 4.2 min.", "BoltzTraP2, band interpolation and Boltzmann transport, 5 runs (12 atoms): from 19 s (10 bands, 69 irreducible k-points) to 61 s (10 bands, 2,864 irreducible k-points) on 4 vCPUs (AMD EPYC), summing to 2.6 min.", "Together these used 79 vCPU-minutes."]}}